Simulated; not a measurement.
{"formula": "La2SnTe", "space_group": "C2/c", "property": "plasma frequency and Fermi velocity", "method": {"name": "r²SCAN+rVV10", "program": "The DFT code and BoltzTraP2 26.3.1", "known_error": "In our tests on 28 metals, its plasma frequencies missed the measured ones by 13% in the median and were mostly too high, most of all in the magnets Fe and FeSn, at 1.7 and 2.6 times the measured."}, "notes": ["The sums over the Fermi surface are at 300 K, without spin–orbit coupling. The plasma frequency is Drude's, unscreened. All electrons are taken to have one mean free path λ, which isn't calculated. Correlations that make electrons heavier are left out."], "caution": "Some of these results are doubtful; see the notes after them.", "values": {"plasma_frequency_eV": 1.33, "rms_fermi_velocity_1e5_m_per_s": 3.67, "resistivity_times_mean_free_path_1e-16_ohm_m2": 109, "lowest_plasma_frequency_eV": 1.21, "highest_plasma_frequency_eV": 1.45, "resistivity_times_mean_free_path_along_best_axis_1e-16_ohm_m2": 88.7, "resistivity_times_mean_free_path_along_worst_axis_1e-16_ohm_m2": 136}, "structure": {"cell": {"a": 9.249, "b": 18.436, "c": 8.001, "beta": 125.08}, "sites": [["La", "8f", 0.2379, 0.0626, 0.2427], ["La", "8f", 0.2465, 0.1877, 0.743], ["Sn", "4e", 0, 0.1898, 0.25], ["Sn", "4e", 0, 0.935, 0.25], ["Te", "4e", 0, 0.4395, 0.25], ["Te", "4e", 0, 0.6854, 0.25]], "relaxed_in": "r²SCAN+rVV10", "starting_structure": "a calculated one from the Alexandria database"}, "ground_state": {"method": "r²SCAN+rVV10", "program": "dft", "energy_above_hull_meV_per_atom": 11, "magnetic_order": "none"}, "notes_on_the_results": {"notes": ["The plasma frequency is 1.45 eV at 17° from c, 1.31 along b and 1.21 at 17° from the normal to the bc plane, with a root mean square of 1.33. On their own k-mesh, these sums have 0.17 states per eV and atom at the Fermi level.", "The resistivity times λ is 88.7 × 10⁻¹⁶ Ω m² at 16° from the normal to the ab plane, 114 along b and 136 at 16° from a, with a harmonic mean of 109.", "A check of the slopes at some points suggests that the interpolation makes the plasma frequency about 3% too low.", "In this method it has few carriers, whose number rests on a slight overlap of the bands, so these figures are only rough."]}, "run_times": {"this_property": ["r²SCAN+rVV10 single point with band energies, 29 runs (16 atoms, 90 k-points): from 22 s (bands at 44 k-points) to 5.2 min (bands at 1,401 k-points) on 16 vCPUs, summing to 78 min.", "BoltzTraP2, band interpolation and Boltzmann transport, 5 runs (16 atoms): from 2 s (7 bands, 44 irreducible k-points) to 25 s (8 bands, 2,186 irreducible k-points) on 4 vCPUs (AMD EPYC), summing to 38 s.", "BoltzTraP2, band interpolation and Boltzmann transport, 2 runs (16 atoms, 8 bands): 87 s (5,888 irreducible k-points) and 15 min (16,812 irreducible k-points) on 32 vCPUs (Intel Xeon).", "Together these used 30 vCPU-hours."]}}